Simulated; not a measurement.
{"formula": "V2CoIr", "space_group": "P4/mmm", "property": "plasma frequency and Fermi velocity", "method": {"name": "r²SCAN", "program": "The DFT code and BoltzTraP2 26.3.1", "known_error": "In our tests on 28 metals, its plasma frequencies missed the measured ones by 13% in the median and were mostly too high, most of all in the magnets Fe and FeSn, at 1.7 and 2.6 times the measured."}, "notes": ["BoltzTraP2 interpolated the bands from 3087 irreducible k-points. The sums over the Fermi surface are at 300 K, without spin–orbit coupling. The plasma frequency is Drude's, unscreened. All electrons are taken to have one mean free path λ, which isn't calculated. Correlations that make electrons heavier are left out.", "These are the figures of the magnetic order that is given, and can change much with that order.", "The remaining notes are on the crystal's structure and ground state.", "r²SCAN puts the magnetic metals Cr, Fe and Co too low in energy beside many of their compounds, so one that has been made can seem unstable, most of all where that element is among its competing phases.", "r²SCAN can give a metal moments that are too large, or that the real one lacks, and can choose the wrong order."], "values": {"plasma_frequency_eV": 5.49, "rms_fermi_velocity_1e5_m_per_s": 3.79, "resistivity_times_mean_free_path_1e-16_ohm_m2": 6.74, "lowest_plasma_frequency_eV": 4.14, "highest_plasma_frequency_eV": 6.05, "resistivity_times_mean_free_path_along_best_axis_1e-16_ohm_m2": 5.37, "resistivity_times_mean_free_path_along_worst_axis_1e-16_ohm_m2": 13.7}, "structure": {"cell": {"a": 3.775, "c": 3.563}, "sites": [["V", "2e", 0, 0.5, 0.5], ["Co", "1a", 0, 0, 0], ["Ir", "1c", 0.5, 0.5, 0]], "relaxed_in": "r²SCAN", "starting_structure": "a calculated one from the Alexandria database"}, "ground_state": {"method": "r²SCAN", "program": "dft", "energy_above_hull_meV_per_atom": 119, "magnetic_order": "antiferromagnetic"}, "notes_on_the_results": {"notes": ["The plasma frequency is 6.05 eV in the ab plane and 4.14 along c, with a root mean square of 5.49. On their own k-mesh, these sums have 1.02 states per eV and atom at the Fermi level.", "The resistivity times λ is 5.37 × 10⁻¹⁶ Ω m² in the ab plane and 13.7 along c, with a harmonic mean of 6.74."]}, "run_times": {"this_property": ["r²SCAN single point with band energies, 14 runs (8 atoms, 2,028 k-points, spin-polarised): from 14 s (bands at 450 k-points) to 30 s (bands at 617 k-points) on 16 vCPUs (AMD EPYC), summing to 5.1 min.", "BoltzTraP2, band interpolation and Boltzmann transport, 5 runs (8 atoms, 20 bands): from 7 s (84 irreducible k-points) to 94 s (3,087 irreducible k-points) on 4 vCPUs (AMD EPYC), summing to 2.5 min.", "Together these used 91 vCPU-minutes."]}}